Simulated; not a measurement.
{"material": "amorphous Ag₁₉Si₇Te₇₄", "family": "selector and phase-change alloys", "design": {"base": "Te", "second": "Si", "second_percent": 7, "third": "Ag", "third_percent": 19, "fourth": null, "fourth_percent": 0}, "nominal_atomic_percent": {"Ag": 19.0, "Si": 7.0, "Te": 74.0}, "method": "The learned potential PET-MAD-S 1.6 cooled 6 melts of about 100 atoms (starting temperature 1200 to 1300 K) at 14 K/ps, under 1 GPa and with its pressure corrected to DFT's, to 45% of their starting temperature, and then to 300 K in a few ps. r²SCAN+rVV10 then relaxed each glass's atoms and volume at 0 K. The melts were cooled under a load, which was chosen to bring six trial glasses near their measured densities. So fast a quench leaves more disorder than a real glass has, and the composition may really crystallise or unmix. VASP then calculated the cells in r²SCAN+rVV10 at one k-point, without spin. A cell counts as relaxed if no force is over 0.15 eV/Å. A learned potential proposes how the ions follow a strain or a field, and directions in which it slides are pinned. That can leave one cell's modulus a fifth too high. The moduli are Voigt's averages, an upper bound. Neighbours are counted within 0.4 Å of the sum of their covalent radii but not across four-membered rings, and their means are over the atoms. The mean bond length averages each kind of bond's median. The formation energy is from the elements' crystals and molecules, whose runs had their own cutoff and k-meshes, with no correction. The electrons' responses are plain r²SCAN's. The spectrum is of independent electrons on a finer mesh, with the empty bands raised by HSE06's shift. Tauc's line is fitted where α is 100,000 to 400,000 per cm. The index is at 1550 nm, from that spectrum alone. The index leaves out the defects' absorption, below the Tauc gap or under 0.25 eV in r²SCAN. A nearly gapless cell's index can be a fifth from the others'.", "check_against_measurements": {"summary": "Against measurements on chalcogenide films and glasses, this method's mean error, and its root-mean-square error in a change, were: density 3% low and 4% (32 cases, and 1 with no value); Young's modulus 14% low and 20% (32 cases); index 7% high and 11% (18 cases); dielectric constant κ 4% high and 24% (8 cases, and 2 with no value); Tauc gap 22% low and 29% (27 cases). Over amorphous materials of all sorts, they were 1% high and 2% for 50 bond lengths, and 1% high and 13% for 53 coordination numbers. Between like materials the Tauc gap did no better than predicting no change. There were too few cases to judge dielectric constant κ. No formation energy or thermal conductivity was compared.", "properties": {"density": {"bar": "met", "least_change_taken_as_resolved": "10%"}, "Young's modulus": {"bar": "missed, with an error in a change of 20%, against a bar of 13% and 44% for predicting no change", "least_change_taken_as_resolved": "22%"}, "refractive index": {"bar": "missed, with an error in a change of 11%, against a bar of 3.5% and 22% for predicting no change", "least_change_taken_as_resolved": "13%"}, "mean bond length": {"bar": "missed, with an error in a change of 2.7% among films, against a bar of 2% and 22% for predicting no change", "least_change_taken_as_resolved": "4%"}, "mean coordination number": {"bar": "missed, with an error in a change of 13% (15% among films), against a bar of 10% and 69% for predicting no change", "least_change_taken_as_resolved": "17%"}}, "failed": {"Tauc gap, between like materials": "an error in a change of 29%, against a bar of 9% and 24% for predicting no change"}}, "density_g_per_cm3": {"mean": 6.145, "standard_error": 0.02, "cells": 6}, "youngs_modulus_gpa": {"mean": 27.592, "standard_error": 0.729, "cells": 5}, "refractive_index": {"mean": 4.715, "standard_error": 0.079, "cells": 4}, "mean_coordination": {"mean": 3.433, "standard_error": 0.038, "cells": 6}, "mean_bond_length_angstrom": {"mean": 2.809, "standard_error": 0.005, "cells": 6}, "formation_energy_ev_per_atom": {"mean": 0.05, "standard_error": 0.001, "cells": 6}, "reuss_lower_bound_on_youngs_modulus_gpa": 25.839, "neighbours": {"Ag": {"Ag": {"number": 0.825, "median_distance_angstrom": 2.967}, "Te": {"number": 4.202, "median_distance_angstrom": 2.842}}, "Si": {"Si": {"number": 0.048, "median_distance_angstrom": 2.368}, "Te": {"number": 3.952, "median_distance_angstrom": 2.544}}, "Te": {"Ag": {"number": 1.079, "median_distance_angstrom": 2.842}, "Si": {"number": 0.374, "median_distance_angstrom": 2.544}, "Te": {"number": 1.518, "median_distance_angstrom": 2.871}}}, "notes_on_the_results": {"remarks": ["Cell 1 gave no response to a field. Its gap in r²SCAN is under 0.25 eV, which is too narrow for a finite field.", "Cell 2 gave no response to a field. Its gap in r²SCAN is under 0.25 eV, which is too narrow for a finite field.", "Cell 3 gave no response to a field. Its gap in r²SCAN is under 0.25 eV, which is too narrow for a finite field.", "Cell 4 gave no response to a field. Its gap in r²SCAN is under 0.25 eV, which is too narrow for a finite field.", "Cell 4 gave no elastic constants. They came out unstable, which this method's noise can cause.", "HSE06's highest filled and lowest empty levels at Γ, which may be a defect's, lie 0.49, 0.26, 0.25, 0.32 eV apart in the cells. It puts the six levels on each side of the gap 0.23 eV further apart, on average, than r²SCAN does.", "No Tauc gap is given, since the fitted line ends below the cells' lowest transitions.", "The cells' own indices are 4.832, 4.492, 4.701, 4.846, and those cells' mean density is 6.143 g/cm³.", "These cells' mean spectrum absorbs at the index's wavelength (α is about 100,000 cm⁻¹), so that figure is the real part."]}, "run_times": ["melt and quench on the learned potential PET-MAD-S 1.6 (with VASP's single points, to correct its pressure), 6 runs (97 to 103 atoms): 6,626 to 7,553 s each on 4 vCPUs (AMD EPYC).", "r²SCAN+rVV10 relaxation in VASP, 6 runs (97 to 103 atoms): 880 to 1,740 s each on 16 vCPUs (AMD EPYC, Intel Xeon).", "a step, with no result, 4 runs: 127 to 158 s each on 16 vCPUs (AMD EPYC, Intel Xeon).", "r²SCAN+rVV10 elastic constants in VASP, 5 runs (97 to 103 atoms): 819 to 3,295 s each on 16 vCPUs (AMD EPYC, Intel Xeon).", "HSE06 levels in VASP, 4 runs (97 to 103 atoms): 281 to 412 s each on 16 vCPUs (AMD EPYC, Intel Xeon).", "r²SCAN optical spectrum in VASP, 4 runs (97 to 103 atoms): 593 to 1,045 s each on 16 vCPUs (AMD EPYC).", "r²SCAN+rVV10 elastic constants in VASP, with no result: 1,377 s on 16 vCPUs (Intel Xeon)."]}